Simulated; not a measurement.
{"formula": "Cs3MoBr7", "space_group": "Cm", "property": "band gap", "method": {"name": "HSE06, without phonons or spin–orbit coupling", "program": "dft", "known_error": "In our one test on a magnet of a 4d or 5d metal HSE06's gap was about 2 eV wider than the measured one, and in 44 magnetic insulators of 3d metals it missed by 0.7 eV on average."}, "notes": ["The least direct gap is taken within one spin.", "An atomic sphere holds only a third to three quarters of a 4d or 5d ion's spin.", "Coordinates of k are in the reciprocal axes of the conventional cell.", "The remaining notes are on the crystal's structure and ground state.", "r²SCAN+U+rVV10 can choose the wrong magnetic order, or give one to a crystal that really has none."], "caution": "The crystal's structure or ground state is in some doubt; see the notes after the results.", "structure": {"cell": {"a": 9.44, "b": 10.432, "c": 9.186, "beta": 109.4}, "sites": [["Cs", "2a", 0, 0, 0], ["Cs", "4b", 0.091, 0.2594, 0.5206], ["Mo", "2a", 0.5007, 0, 0.0415], ["Br", "2a", 0.3813, 0, 0.2644], ["Br", "2a", 0.603, 0, 0.8134], ["Br", "2a", 0.885, 0, 0.5912], ["Br", "4b", 0.189, 0.3298, 0.1833], ["Br", "4b", 0.3152, 0.1721, 0.9006]], "relaxed_in": "r²SCAN+U+rVV10 (U = 2.7 eV on Mo)", "starting_structure": "a calculated one from the Alexandria database"}, "values": {"band_gap_eV": 1.17, "gap_type": "indirect", "valence_top_at": "zone-boundary point k = (0, 1, 0)", "conduction_bottom_at": "Γ", "least_direct_gap_eV": 1.38, "least_direct_gap_at": "zone-boundary point k = (0, 1, 0)", "sizes_of_the_largest_moments_within_atomic_spheres_μB": {"Mo": 1.53}}, "ground_state": {"method": "r²SCAN+U+rVV10", "program": "dft", "energy_above_hull_meV_per_atom": 95, "band_gap_eV": 0.62, "magnetic_order": "ferromagnetic", "kind_of_order_is_decided_in_this_method": false}, "notes_on_the_results": {"notes": ["Both edges belong to the majority spin.", "The remaining notes are on the crystal's structure and ground state.", "The magnetic order is undecided, since the lowest states are too close to rank with confidence.", "The gap in r²SCAN+U+rVV10 may be too narrow, but a U on Mo or W can also open a gap in a crystal that is really a metal."]}, "run_times": {"this_property": ["HSE06 single point with band energies (11 atoms, 18 k-points, bands at 4 k-points, spin-polarised): 48 s on 16 vCPUs (Intel Xeon)."]}}